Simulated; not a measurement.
{"formula": "PtRhF6", "space_group": "P-1", "property": "effective masses", "method": {"name": "r²SCAN without spin–orbit coupling or phonons, as the bare bands' conductivity masses, averaged over each edge's carriers at 300 K", "program": "The DFT code and BoltzTraP2 26.3.1", "known_error": "We have no test on magnets or on bands as narrow as its electrons' and holes', whose masses depend strongly on the functional, and whose real carriers often hop as small polarons."}, "notes": ["A carrier's mass is the harmonic mean over directions.", "The distance to the next band is the least at one k-point, among the states within 0.1 eV of the edge.", "Spin–orbit coupling on its heavy atoms can change the masses markedly.", "The moments are held in their order, which a real crystal may have lost at 300 K. Another order, even of nearly the same energy, can halve or double a heavy mass.", "Values are capped at 50 mₑ. A heavier mass is only rough, and the interpolation's noise can make it far too light.", "The magnetic cell is 4 times as large as the crystal's primitive cell. That folds the bands, so the next band can be the same one, brought from another wavevector.", "The remaining notes are on the crystal's structure and ground state.", "The magnetic orders were compared without spin–orbit coupling, which is strong on Pt, and can change which is lowest.", "r²SCAN can choose the wrong magnetic order, or give one to a crystal that really has none."], "caution": "Some of these results are doubtful; see the notes after them.", "values": {"electron_mass_mₑ": 5.7, "electron_masses_by_direction_mₑ": {"at 9° from [10−1]": 2.3, "at 11° from the normal to the ac plane": 17, "at 7° from [101]": 29}, "electron_density_of_states_mass_mₑ": 6.0, "effective_density_of_conduction_states_at_300_K_per_cm3": 3.7e+20, "distance_to_the_next_conduction_band_of_its_spin_eV": 0.15, "hole_mass_mₑ": 7.1, "hole_masses_by_direction_mₑ": {"at 17° from the normal to the ac plane": 3.3, "at 15° from [10−1]": 8.5, "at 8° from [101]": "over 50"}, "hole_density_of_states_mass_mₑ": 5.7, "effective_density_of_valence_states_at_300_K_per_cm3": 3.4e+20, "distance_to_the_next_valence_band_of_its_spin_eV": 0.05}, "structure": {"cell": {"a": 4.894, "b": 4.965, "c": 5.338, "alpha": 65.05, "beta": 89.81, "gamma": 60.94}, "sites": [["Pt", "1a", 0, 0, 0], ["Rh", "1f", 0.5, 0, 0.5], ["F", "2i", 0.0896, 0.165, 0.2525], ["F", "2i", 0.2473, 0.1705, 0.7502], ["F", "2i", 0.4338, 0.4654, 0.2641]], "relaxed_in": "r²SCAN", "starting_structure": "a calculated one from the Alexandria database"}, "ground_state": {"method": "r²SCAN", "program": "dft", "energy_above_hull_meV_per_atom": 36, "magnetic_order": "antiferromagnetic", "kind_of_order_is_decided_in_this_method": false}, "notes_on_the_results": {"notes": ["Holes: 3.27 mₑ at 17° from the normal to the ac plane, 8.46 at 15° from [10−1] and 850 at 8° from [101], with a harmonic mean of 7.05. Their density-of-states mass, with all bands and valleys, is 5.74 mₑ. At the edge's own wavevector, the next band of its spin lies 0.08 eV lower. Among the states within 0.1 eV of the edge, that vertical distance falls to about 0.05 eV.", "The gap of these bands, 0.68 eV, is well under HSE06's, 2.15, so their edges may be other states than the real ones, or have other shapes.", "The remaining notes are on the crystal's structure and ground state.", "The crystal's relaxation began in space group R-3 with 8 atoms in the primitive cell, and didn't keep that symmetry.", "The magnetic order is undecided, since the states that were compared may fill their orbitals differently.", "Against the structure on which the magnetic orders were first compared, the lowest one's relaxation strains the crystal by up to 3.7% and shifts atoms by up to 0.12 Å.", "Without a U, the gap in r²SCAN of a compound with moments on an open d shell can be several times too narrow."]}, "run_times": {"this_property": ["r²SCAN single point with band energies, 5 runs (32 atoms, 256 k-points, spin-polarised): from 81 s (bands at 76 k-points) to 3.0 min (bands at 299 k-points) on 16 vCPUs (AMD EPYC), summing to 10 min.", "BoltzTraP2, band interpolation and Boltzmann transport (32 atoms, 12 bands, 400 irreducible k-points): 9 s on 4 vCPUs (AMD EPYC).", "Together these used 2.7 vCPU-hours."]}}